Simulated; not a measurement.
{"formula": "YI2Cl", "space_group": "C2/m", "property": "effective masses", "method": {"name": "r²SCAN+rVV10 without spin–orbit coupling or phonons, as the bare bands' conductivity masses, averaged over each edge's carriers at 300 K", "program": "The DFT code and BoltzTraP2 26.3.1", "known_error": "In our tests against HSE06 with spin–orbit coupling, r²SCAN's mean masses were 8% off for the electrons of 12 semiconductors and 13% off for the holes of nine, which were mostly too light."}, "notes": ["The layers lie in the ab plane.", "A carrier's mass is the harmonic mean over directions.", "The distance to the next band is the least at one k-point, among the states within 0.1 eV of the edge.", "Spin–orbit coupling on its heavy atoms can change the masses markedly.", "Coordinates of k are in the reciprocal axes of the conventional cell.", "The remaining notes are on the crystal's structure and ground state.", "The gap of a halide in r²SCAN+rVV10 is typically 25 to 35% too narrow, by our tests.", "With spin–orbit coupling a gap in r²SCAN+rVV10 is usually too narrow, so it needn't be nearer the real one than the gap without."], "values": {"electron_mass_mₑ": 1.5, "electron_masses_by_direction_mₑ": {"at 14° from a": 1.1, "along b": 1.6, "at 14° from the normal to the ab plane": 2.5}, "electron_mass_within_layers_mₑ": 1.3, "electron_density_of_states_mass_mₑ": 2.9, "effective_density_of_conduction_states_at_300_K_per_cm3": 1.3e+20, "conduction_bottom_at": "zone-boundary point k = (0.5, 0.5, −0.5)", "distance_to_the_next_conduction_band_eV": 0.04, "hole_mass_mₑ": 1.2, "hole_masses_by_direction_mₑ": {"at 3° from [101]": 0.61, "along b": 2.1, "at 4° from [10−1]": 2.3}, "hole_mass_within_layers_mₑ": 1.4, "hole_density_of_states_mass_mₑ": 1.3, "effective_density_of_valence_states_at_300_K_per_cm3": 3.6e+19, "valence_top_at": "zone-boundary point k = (0, 1, 0)", "distance_to_the_next_valence_band_eV": 0.39}, "structure": {"cell": {"a": 7.493, "b": 12.345, "c": 7.291, "beta": 108.68}, "sites": [["Y", "4g", 0, 0.1608, 0], ["I", "8j", 0.2491, 0.1687, 0.7462], ["Cl", "4i", 0.1931, 0, 0.2131]], "relaxed_in": "r²SCAN+rVV10", "starting_structure": "a calculated one from the Open Quantum Materials Database"}, "ground_state": {"method": "r²SCAN+rVV10", "program": "dft", "energy_above_hull_meV_per_atom": 26, "magnetic_order": "none"}, "run_times": {"this_property": ["r²SCAN+rVV10 single point with band energies, 5 runs (8 atoms, 30 k-points): from 7 s (bands at 55 k-points) to 40 s (bands at 292 k-points) on 16 vCPUs, summing to 1.8 min.", "r²SCAN+rVV10 single point with band energies (8 atoms, 30 k-points, bands at 9 k-points): 13 s on 4 vCPUs (Intel Xeon).", "BoltzTraP2, band interpolation and Boltzmann transport (8 atoms, 5 bands, 577 irreducible k-points): 34 s on 4 vCPUs (AMD EPYC).", "Together these used 32 vCPU-minutes."]}}